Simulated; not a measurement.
{"formula": "Ti2NiB2", "space_group": "Cmmm", "property": "pair of antisites", "of": {"defect": "two of B, Ni and Ti on each other's sites", "charge": 0}, "method": {"name": "r²SCAN supercell, relaxed in a fixed cell", "program": "dft", "known_error": "It wasn't checked against measurement; in our tests larger cells changed it by up to 0.52 eV, and may change it by more where the two atoms aren't neighbours or leave their sites."}, "caution": "Some of these results are doubtful; see the notes after them.", "values": {"energy_to_exchange_two_nearby_atoms_eV": null}, "structure": {"cell": {"a": 2.998, "b": 10.703, "c": 3.261}, "sites": [["Ti", "4i", 0, 0.1368, 0], ["Ni", "2c", 0.5, 0, 0.5], ["B", "4j", 0, 0.2941, 0.5]], "relaxed_in": "r²SCAN", "starting_structure": "a calculated one, made by putting other elements into a structure from the Materials Project or the Crystallography Open Database and relaxing it with the learned potential PET-OMat"}, "ground_state": {"method": "r²SCAN", "program": "dft", "energy_above_hull_meV_per_atom": 24, "magnetic_order": "antiferromagnetic", "kind_of_order_is_decided_in_this_method": false}, "notes_on_the_results": {"notes": ["Those differ slightly, which adds to the error of any difference between the runs, and can by itself fail a check.", "Its energy isn't settled. It changes the moments of atoms over 5.0 Å away by up to 0.6 μB, so the supercell has left the crystal's magnetic state. A pair that lies 3.80 eV above the cheapest fails a check. It changes the moments of atoms over 5.0 Å away by up to 0.7 μB, so the supercell has left the crystal's magnetic state. In a supercell of 80 atoms that repeats every 9.6 Å, the calculation gave 2.77 eV for the exchange of B–Ni (2.20 Å). The cell's net moment changed by 0.08 μB. A lone swap's energy in this crystal may be very different, so nothing here counts as a value. A learned potential (PET-OMat) gave DFT its first guess.", "The remaining notes are on the crystal's structure and ground state.", "The magnetic order is undecided, since the lowest states are too close to rank with confidence. Only some starts reach its moments, and DFT often gives such a metal moments that the real one lacks, so this one's may not be real."]}, "run_times": {"this_property": ["The learned potential PET-OMat, relaxations of a supercell with an antisite pair, 2 runs (80 atoms): 44 s (3 defect positions) and 94 s (2 defect positions) on 16 vCPUs (AMD EPYC).", "r²SCAN relaxation in a fixed cell, 5 runs (80 atoms, 24 k-points, spin-polarised): from 2.8 min (4 steps) to 9.7 min (5 steps) on 16 vCPUs, summing to 27 min.", "r²SCAN single point, 10 runs (spin-polarised): from 78 s (10 atoms, 1,400 k-points) to 12 min (80 atoms, 175 k-points) on 16 vCPUs, summing to 51 min.", "r²SCAN single point (10 atoms, 192 k-points, spin-polarised): 45 s on 4 vCPUs (Intel Xeon).", "r²SCAN relaxation in a fixed cell, with its SCF unconverged, 2 runs (80 atoms, 24 k-points, spin-polarised): 20 to 27 min each on 16 vCPUs (AMD EPYC).", "r²SCAN relaxation in a fixed cell, unfinished (80 atoms, 24 k-points, spin-polarised): 5.0 h on 32 vCPUs (Intel Xeon).", "r²SCAN relaxation in a fixed cell (80 atoms, 24 k-points, spin-polarised, 8 steps): 4.0 h on 32 vCPUs (Intel Xeon).", "Together these used 323 vCPU-hours.", "Its runs, timed or not, include those on the perfect crystal."]}}